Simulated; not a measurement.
{"formula": "UIrSi3", "space_group": "I4mm", "property": "surface energy and work function", "of": {"face": "(0 0 1)", "terminations": ["U, with Si at 0.82 Å beneath it as cut", "Ir, with 2 Si at 1.10 Å beneath it as cut"]}, "method": {"name": "r²SCAN on a slab", "program": "dft", "known_error": "In our r²SCAN tests on four faces of Fe and Ni, work functions were 0.25 to 1.0 eV too low, and Fe's mean surface energy matched measurement; other magnets' are untested."}, "notes": ["The slab was started in the crystal's magnetic order, and no other was tried at the face.", "Its f electrons can settle in other orbitals than the crystal's, which isn't checked directly. In our tests that moved a metal's surface energy by about 0.1 J/m², and made an oxide's far too high.", "The surface stress is rough: in our test on one face of a metal, it went from 0.8 to 1.9 N/m with the mesh and the thickness.", "The moments are sizes, for each element's outermost atoms, however deep those lie. Each is within a sphere whose radius is about 0.4 of its atom's shortest bond, so a change in that bond at the face changes the value by that alone.", "The cut breaks 22.9 U–Ir (3.32 to 3.34 Å), 22.9 U–Si (3.35 to 3.37 Å) and 5.7 Ir–Si (2.35 Å) bonds per nm², for the two new faces together.", "The slab's two sides differ, so its energy and stress are their means, and any pair of numbers is in the order of the terminations.", "The slab is bare and stoichiometric. A learned potential (PET-OMat) chose its cut and starting positions, from which r²SCAN relaxed it, with its middle held. A reconstruction may have been missed, and no other thickness was tried.", "The values leave out spin–orbit coupling.", "The remaining notes are on the crystal's structure and ground state.", "A partly filled 5f shell has several states in r²SCAN, and a calculation can end in one that is up to 0.1 eV per atom above the lowest, with another gap and another ranking of the magnetic orders. In our tests, r²SCAN's volumes for metals with moments on uranium ran from 4% too small to 7% too large.", "DFT can miss strong correlation in the 5f bands of uranium, so the real states at the Fermi level may be quite different.", "r²SCAN can give a metal moments that are too large, or that the real one lacks, and can choose the wrong order."], "caution": "Some of these results are doubtful; see the notes after them.", "values": {"mean_surface_energy_J_per_m2": 1.88, "work_function_eV": [3.38, 4.48], "mean_tensile_surface_stress_averaged_over_directions_N_per_m": 0.7, "outer_atoms_move_out_from_slab_middle_A": [{"U": -0.31}, {"Ir": -0.11}], "moment_within_spheres_of_topmost_atoms_μB": [{"U": 2.38}, {"U": 2.38}], "their_moment_within_spheres_in_the_crystal_μB": [{"U": 2.37}, {"U": 2.37}]}, "structure": {"cell": {"a": 4.18, "c": 9.813}, "sites": [["U", "2a", 0, 0, 0], ["Ir", "2a", 0, 0, 0.3444], ["Si", "2a", 0, 0, 0.5837], ["Si", "4b", 0, 0.5, 0.2321]], "relaxed_in": "r²SCAN", "starting_structure": "a calculated one from the Materials Project", "slab": {"atoms": 60, "thickness_A": 14.7, "surface_cell": {"a": 8.38, "b": 8.34, "gamma": 90.0}}}, "ground_state": {"method": "r²SCAN", "program": "dft", "energy_above_hull_meV_per_atom": 0, "magnetic_order": "antiferromagnetic"}, "notes_on_the_results": {"notes": ["Those differ slightly, which adds to the error of any difference between the runs, and can by itself fail a check.", "Relaxing forms new Si–Si bonds of 2.52 Å, and doubles the face's cell.", "The final run, on a finer mesh than the relaxation's, leaves forces of up to 0.18 eV/Å, so the moves are rough.", "The remaining notes are on the crystal's structure and ground state.", "The ground state's moments on uranium are the spins alone, without the orbital moments that spin–orbit coupling brings. The real moments on uranium, and their order, may be quite different, and in many such metals they vanish.", "In its magnetic order, a distortion strains the crystal by up to 0.3% and shifts atoms by up to 0.02 Å, which is averaged out in the structure that is given.", "Spin–orbit coupling takes the ground state's density of states at the Fermi level from 0.36 to 0.44 per eV per atom."]}, "run_times": {"this_property": ["The learned potential PET-OMat, first guess at the structure, which DFT may not use (10 atoms): 7 s on 4 vCPUs (AMD EPYC).", "The learned potential PET-OMat, screening and relaxations of candidate slabs, 4 runs (at most 96 atoms): from 25 s (1 face) to 3.0 min (12 faces) on 16 vCPUs, summing to 5.6 min.", "r²SCAN relaxation in a fixed cell (50 atoms, 20 k-points, spin-polarised, cell with vacuum, 8 steps): 3.4 min on 16 vCPUs (AMD EPYC).", "r²SCAN single point, 5 runs (spin-polarised): from 1.8 min (10 atoms, 1,521 k-points) to 6.3 min (50 atoms, 42 k-points, cell with vacuum) on 16 vCPUs (AMD EPYC), summing to 16 min.", "r²SCAN relaxation in a fixed cell, 3 runs (spin-polarised, cell with vacuum): from 12 min (20 atoms, 81 k-points, 6 steps) to 88 min (60 atoms, 25 k-points, 7 steps) on 16 vCPUs (AMD EPYC), summing to 2.3 h.", "r²SCAN single point, 2 runs (spin-polarised, cell with vacuum): 8.7 min (20 atoms, 169 k-points) and 35 min (40 atoms, 78 k-points) on 16 vCPUs (AMD EPYC).", "r²SCAN single point (60 atoms, 49 k-points, spin-polarised, cell with vacuum): 3.0 h on 32 vCPUs (Intel Xeon).", "r²SCAN single point, with its SCF unconverged (60 atoms, 49 k-points, spin-polarised, cell with vacuum): 52 min on 16 vCPUs (AMD EPYC).", "Together these used 164 vCPU-hours.", "These runs were for 4 cuts of its faces together."]}}